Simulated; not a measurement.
{"formula": "PbTiO3", "space_group": "Pm-3m", "property": "large polarons", "method": {"name": "r²SCAN, by Fröhlich's model and Feynman's solution of it, from the band masses, the Born charges and the vibrations at Γ", "program": "dft", "known_error": "In our tests on six simple semiconductors and halides, the electrons' coupling lay within 20% of the value that follows from measurements in five (listed by Devreese, arXiv:cond-mat/0004497) and was half of it in CuCl (whose measured phonon we took from memory), and holes, edges of d or f bands and compounds of Pb, Bi or Po weren't tested."}, "notes": ["Spin–orbit coupling is left out. Where the edge is made of the p, d or f levels of Pb, it can change a mass severalfold, and the other values change with the mass.", "Masses are in electron masses, at the polar phonons' energy from each band edge, and α is the Fröhlich coupling. The model leaves out short-range forces, which can trap a carrier whatever its α.", "The remaining notes are on the crystal's structure and ground state.", "A real form can lie above another if it is made at high pressure or temperature. DFT can also misrank two forms, as r²SCAN puts rutile above anatase, and hcp Co above bcc.", "The gap in r²SCAN is typically 20 to 30% too narrow, by our tests."], "caution": "Some of these results are doubtful; see the notes after them.", "values": {"electron_frohlich_coupling": null, "electron_polaron_binding_meV": null, "electron_polaron_mass_m_e": null, "hole_frohlich_coupling": null, "hole_polaron_binding_meV": null, "hole_polaron_mass_m_e": null, "mean_longitudinal_polar_phonon_meV": null}, "structure": {"cell": {"a": 3.935}, "sites": [["Pb", "1a", 0, 0, 0], ["Ti", "1b", 0.5, 0.5, 0.5], ["O", "3c", 0, 0.5, 0.5]], "relaxed_in": "r²SCAN", "starting_structure": "a measured one from the Crystallography Open Database"}, "ground_state": {"method": "r²SCAN", "program": "dft", "energy_above_hull_meV_per_atom": 30, "magnetic_order": "none"}, "notes_on_the_results": {"notes": ["A vibration at Γ is imaginary, at 172i cm⁻¹, so the crystal would distort. That vibration's kinetic energy is 79% O and 16% Ti.", "ε∞ is 7.59. What follows is for the undistorted crystal, and leaves out any vibration that stays imaginary with the long wave's own field. By the others, 1/ε∞ − 1/ε₀, as a mean over directions, is 0.145, which is over 1/ε∞, as it can be only in an unstable crystal. The longitudinal polar modes that screen most lie between 54 and 83 meV. Of all this, only ε∞ counts as a value.", "Electrons, at Γ: the conductivity mass is 0.74, and α uses ⟨√m⟩² = 1.0, over 3 bands. Summed over the polar modes, α is 2.04, and with a mean phonon of 73 meV the length √(ħ/2mω) is 7.1 Å. The polaron is bound by 153 meV, and its mass is 1.2. With the band's anisotropy, the coupling is taken to add to the polaron's mass as α = 2.41 would in a round band. The bands' mixing, which is left out, would make the polaron heavier. By direction and band, the masses run from about 0.49 to 15 or more, so one mass stands for them only roughly. None of these numbers for the electrons counts as a value, since the crystal would distort.", "Holes, at X: the conductivity mass is 0.47, and α uses ⟨√m⟩² = 0.52. Summed over the polar modes, α is 1.44, and with a mean phonon of 73 meV the length √(ħ/2mω) is 10.0 Å. The polaron is bound by 107 meV, and its mass is 0.64. With the band's anisotropy, the coupling is taken to add to the polaron's mass as α = 1.62 would in a round band. By direction and band, the masses run from about 0.26 to 0.78 or more, so one mass stands for them only roughly. None of these numbers for the holes counts as a value, since the crystal would distort.", "The remaining notes are on the crystal's structure and ground state.", "The crystal lies 30 meV per atom above another structure of this formula, a measured one (COD 2107521) in space group P4mm."]}, "run_times": {"this_property": ["r²SCAN DFPT Γ-point phonons, permittivity and Born charges with their ground state (5 atoms, 256 k-points, 256-point k-mesh for the field's response in a reduced basis): 56 s on 4 vCPUs (AMD EPYC 9R45).", "r²SCAN single point with band energies, 2 runs (5 atoms, 128 k-points): 2 s (bands at 49 k-points) and 2 s (bands at 56 k-points) on 4 vCPUs (AMD EPYC).", "Together these used 4.0 vCPU-minutes."]}}